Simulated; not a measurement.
{"fragment": "PF2", "formula": "PF2", "face": "β-Mo₂N(001)", "about": "Part of a network of reactions for the thermal atomic layer deposition of Mo2N on itself. The slab was cut from the crystal at rev-vdW-DF2's lattice (a = 4.244, c = 7.987 Å), and is 10.3 Å thick, with its lowest 67% of atoms held and Mo and N outermost. In rev-vdW-DF2 it had the lowest surface energy of 12 endings with the film's own formula, of 8 low-index faces that aren't polar, each in its smallest cell. In rev-vdW-DF2's tests of this slab with Cl, CO and an adatom, a finer k-mesh than the energies' moved an energy of adsorption by up to 0.03 eV (1.3%), a wider cell (where the site was the same) by 0.01 eV (0.4%), and more held layers by 0.01 eV (0.6%), where the percentages are of those energies' mean size. In rev-vdW-DF2 3.5% of the bulk crystal's phonon modes are imaginary, down to 125i cm⁻¹, so it may distort, though this slab didn't. By that functional's static energies this ending would take up more N wherever the film is stable, so a lone fragment here binds to a face that would probably be partly covered. Vibrations are taken on a rigid slab, so by the reduced mass the stretch of a bond to one of its N, other than H's, can be a quarter or more too low. The film is taken to be this form of the crystal, though it may grow in another, or be amorphous.", "method": "Plane-wave PAW DFT. rev-vdW-DF2 made the structures and vibrations, from starts that learned potentials proposed, and r²SCAN+rVV10, optB88-vdW and RPBE are single points on those structures. optB88-vdW is close kin to rev-vdW-DF2, so their agreement shows little, and RPBE has no dispersion, so it binds large fragments too weakly. A star marks what is adsorbed. Each fragment is alone in its cell on a clean face, where a film that grows is crowded and rough. Energies are electronic, with no zero-point energy unless they say so. The slab is Mo72N36, with its lowest 72 atoms held, in a cell of 1.08 nm² by 27.5 Å, with a dipole correction. Its k-mesh is 2×2 shifted for structures and 3×3 shifted for energies, which are extrapolated from a Gaussian smearing of 0.2 eV. Each energy had a search for lower electronic states. rev-vdW-DF2's also tested for a magnet, and the other methods have spin only where it found one. Free molecules and solids were relaxed in rev-vdW-DF2 too, in cells and meshes of their own, and each method has one cutoff for them and the slab. Atoms count as bonded within 1.22 times the sum of their covalent radii plus 0.1 Å, and hollows of different stacking aren't told apart. Wavenumbers are with the slab held still, so by the reduced mass the stretch of a bond to one of its atoms is too low, by up to about half where that atom is much the lighter.", "search": "The learned potential PET-MAD relaxed 112 starts, which were made by docking it at random sites. It then tried 64 changes to the lowest. Another learned potential relaxed 144 more starts. DFT relaxed 3 of the proposed structures.", "known_errors": ["Against 9 binding energies of H, O and small molecules on Ru, Rh and Ir, derived from measurements, the mean absolute error was 0.33 eV (29% of the mean size) in rev-vdW-DF2, 0.49 (43%) in r²SCAN+rVV10, 0.33 (29%) in optB88-vdW and 0.29 (25%) in RPBE. In rev-vdW-DF2, all of them were too strong. RPBE's error is mostly that of NH₃ and two alkanes, which it binds too weakly or not at all. In rev-vdW-DF2, 7 differences between them of over 0.2 eV (0.61 on average) were 25% off, and 100% had the right sign. So rev-vdW-DF2 missed our pass mark (0.2 eV and 25%, with differences under 50% off and 85% right in sign). Trends between faces are barely tested. No measured case had a halogen, a precursor or a large ligand, or was on Mo or a compound.", "A random 75 early fragments were searched again, about three times as hard and from another seed. In rev-vdW-DF2 that found a state over 0.1 eV lower (3% of a mean formation energy) in 6 of them, by at most 0.8 eV. The larger ones among them had had about 50 to 65 starts on PET-MAD, where later ones have 112."], "first_starts_that_became_something_else_on_PET-MAD": {"PF* + F*": 47, "2 F* + P*": 18}, "formation_energy_eV": {"reaction": "2 HF(g) + PH3(g) → PF2* + 2.5 H2(g)", "rev-vdW-DF2": -2.49, "r²SCAN+rVV10": -2.68, "optB88-vdW": -2.56, "RPBE": -1.54, "range": "1.14 eV, 49% of their mean size (0.19 eV without RPBE)", "signs": "agree"}, "in_rev-vdW-DF2": {"bonded": "P to 3 Mo; F to 1 Mo", "bonds_to_the_slab_Å": {"P2–Mo(s)": [2.36, 2.45, 3.1], "F3–Mo(s)": [2.38]}, "own_bonds_Å": {"F1–P2": 1.62, "P2–F3": 1.73}, "bader_charge_e": -0.62, "bader_charges_e": {"F1": -0.79, "P2": 0.96, "F3": -0.79}, "work_function_eV": {"clean": 4.15, "with_it": 4.63}, "d_band_centre_of_the_bonded_atoms_when_clean_eV": -0.32, "largest_move_of_a_slab_atom_Å": 0.18, "wavenumbers_cm-1": "77 98 127 148 220 317 364 522 738", "structure_Å": "F1 0.00 0.00 3.10; P2 0.41 0.00 1.53; F3 2.03 -0.47 1.92; Mo(s) -0.32 -1.26 -0.33; Mo(s) 2.62 -1.24 -0.25; Mo(s) -0.19 1.64 -0.19"}, "doubts": ["Some of these results are doubtful; see the notes after them."], "notes_on_the_results": {"doubts": ["In DFT 1 of its 3 starts didn't stay whole, and the lowest of those became PF* + F*, so this minimum may be a high and short-lived one, whose energy is no guide to how strongly the face binds it."]}, "run_times": ["a search for a fragment's poses with the learned potential PET-MAD (111 atoms): 968 s on 16 vCPUs (AMD EPYC).", "relaxations with a learned potential, and not DFT (111 atoms): 17 s on one shared H100.", "rev-vdW-DF2 relaxation of a slab, 4 runs (108 to 111 atoms): 56 to 211 s each on 16 vCPUs (AMD EPYC, Intel Xeon).", "rev-vdW-DF2 single point on a slab, with a search for lower electronic states, 3 runs (108 to 111 atoms): 31 to 1,487 s each on 16 vCPUs (AMD EPYC, Intel Xeon).", "r²SCAN+rVV10 single point on a slab, with a search for lower electronic states, 2 runs (108 to 111 atoms): 227 to 305 s each on 16 vCPUs (AMD EPYC, Intel Xeon).", "optB88-vdW single point on a slab, with a search for lower electronic states, 2 runs (108 to 111 atoms): 95 to 241 s each on 16 vCPUs (Intel Xeon).", "RPBE single point on a slab, with a search for lower electronic states, 2 runs (108 to 111 atoms): 95 to 122 s each on 16 vCPUs (AMD EPYC, Intel Xeon).", "rev-vdW-DF2 force constants of an adsorbate by finite differences in the DFT code (111 atoms): 534 s on 16 vCPUs (AMD EPYC)."]}